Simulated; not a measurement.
{"formula": "ZrFe5Ga7", "space_group": "Imm2", "property": "relaxed structure and formation energy", "method": {"name": "r²SCAN", "program": "dft", "known_error": "On magnetic metals in our tests, it missed measured formation enthalpies by 0.08 eV per atom and volumes by 2% on average. Its competing phases and elements may have used any of our builds. Put on one zero, their energies agreed within 0.13 meV per atom in nine of ten, but about one magnetic run in fifty ended in another state."}, "notes": ["A learned potential took the relaxation's first steps, and DFT finished it. No distortion of lower symmetry was looked for, except any that an order of spins or orbitals brings, so the crystal may be unstable against one.", "The hull is built from a list of measured and predicted phases of these elements, in the same method. Most of those were relaxed by a learned potential and then loosely by DFT, which in a few left the potential's cell as it was.", "In our tests the cohesive energies of 22 transition metals missed by 0.4 eV per atom on average, and a compound carries its elements' errors in proportion.", "The states at the Fermi level are averaged over about 0.1 eV.", "A label such as Fe1 counts that element's sites, in the structure's order.", "The formation energy is relative to ω-Zr (lower in r²SCAN than its usual form), ferromagnetic bcc Fe and α-Ga.", "Our list of phases has no other structure of this formula, so none was compared.", "r²SCAN puts the magnetic metals Cr, Fe and Co too low in energy beside many of their compounds, so one that has been made can seem unstable, most of all where that element is among its competing phases. In our tests, the formation energies of CoSb, Co₂P, Zr₂Co, HfCo₂, FeGe, FeSi and Cr₃Si lay about 0.1 to 0.2 eV per atom above measured ones, but those of Pt's alloys with Cr or Fe (CrPt₃, FePt, FePt₃ and Fe₃Pt) lay about as far below.", "r²SCAN can give a metal moments that are too large, or that the real one lacks, and can choose the wrong order."], "values": {"formation_energy_eV_per_atom": -0.242, "energy_above_hull_meV_per_atom": 20, "cohesive_energy_eV_per_atom": 4.0, "band_gap_eV": 0.0, "states_at_fermi_level_per_eV_per_atom": 0.44, "unenhanced_sommerfeld_coefficient_mJ_per_K2_per_mol_of_atoms": 1.04, "density_g_per_cm3": 7.75, "volume_Å3_per_atom": 14.16, "magnetic_order": "ferromagnetic", "kind_of_order_is_decided_in_this_method": true, "net_moment_μB_per_formula_unit": 11.41, "dimensions_of_bonding": 3, "is_polar": true, "nearest_neighbours_Å": {"Fe–Ga": 2.47, "Fe–Fe": 2.49, "Zr–Ga": 2.8}, "neighbours": {"Zr": "10 Ga at 2.80 to 3.21 Å and 10 Fe (2 at 3.22, 4 at 3.25 and 4 at 3.30 Å)", "Fe1": "4 Fe at 2.50 Å, 6 Ga (2 at 2.58, 2 at 2.61 and 2 at 2.64 Å) and 2 Zr at 3.22 Å [distorted icosahedron]", "Fe2": "7 Ga at 2.47 to 2.63 Å, 3 Fe (1 at 2.49, 1 at 2.50 and 1 at 2.54 Å) and 2 Zr at 3.25 and 3.30 Å [icosahedron]", "Ga1": "4 Fe at 2.59 Å, 9 Ga at 2.67 to 3.23 Å and 1 Zr at 2.91 Å", "Ga2": "6 Fe (4 at 2.58 and 2 at 2.64 Å), 1 Zr at 2.80 Å and 7 Ga (1 at 2.84, 2 at 2.99 and 4 at 3.19 Å)", "Ga3": "4 Fe at 2.47 Å, 6 Ga (2 at 2.63, 2 at 2.67 and 2 at 2.75 Å) and 2 Zr at 3.21 Å [distorted icosahedron]", "Ga4": "5 Fe (2 at 2.48, 2 at 2.56 and 1 at 2.61 Å), 5 Ga at 2.63 to 2.99 Å and 2 Zr at 3.03 Å", "Ga5": "5 Fe (2 at 2.55, 1 at 2.58 and 2 at 2.63 Å), 8 Ga (4 at 2.75 to 2.79 and 4 at 3.19 to 3.23 Å) and 1 Zr at 2.88 Å"}, "lowest_mixture_of_other_formulas": [{"formula": "ZrFe6Ga6", "space_group": "Immm", "share_of_atoms": 0.733, "formation_energy_eV_per_atom": -0.272, "structure_is_from": "the Materials Project"}, {"formula": "FeGa3", "space_group": "P4_2/mnm", "share_of_atoms": 0.185, "formation_energy_eV_per_atom": -0.103, "structure_is_from": "the Materials Project"}, {"formula": "ZrGa3", "space_group": "I4/mmm", "share_of_atoms": 0.082, "formation_energy_eV_per_atom": -0.521, "structure_is_from": "the Materials Project"}], "energy_above_that_mixture_meV_per_atom": 20}, "structure": {"cell": {"a": 5.033, "b": 8.554, "c": 8.55}, "sites": [["Zr", "2a", 0, 0, 0], ["Fe", "2b", 0, 0.5, 0.2647], ["Fe", "8e", 0.2474, 0.2508, 0.7541], ["Ga", "2a", 0, 0, 0.3398], ["Ga", "2a", 0, 0, 0.672], ["Ga", "2b", 0, 0.5, 0.734], ["Ga", "4d", 0, 0.303, 0.4979], ["Ga", "4d", 0, 0.3369, 0.0106]], "relaxed_in": "r²SCAN", "before_relaxation": {"source": "a calculated one from the Alexandria database", "space_group": "Imm2", "cell": {"a": 5.024, "b": 8.596, "c": 8.536}, "sites": [["Zr", "2a", 0, 0, 0], ["Fe", "2b", 0, 0.5, 0.2644], ["Fe", "8e", 0.2466, 0.2522, 0.7555], ["Ga", "2a", 0, 0, 0.3426], ["Ga", "2a", 0, 0, 0.6722], ["Ga", "2b", 0, 0.5, 0.7336], ["Ga", "4d", 0, 0.3055, 0.4976], ["Ga", "4d", 0, 0.3362, 0.0132]]}}, "run_times": {"relaxation_and_ground_state": ["The learned potential PET-OMat, first guess at the structure, which DFT may not use (13 atoms): 9 s on 4 vCPUs (AMD EPYC).", "r²SCAN single point, 5 runs (13 atoms): from 12 s (160 k-points, light settings) to 29 s (192 k-points, spin-polarised, light settings) on 4 vCPUs (AMD EPYC), summing to 1.8 min.", "r²SCAN single point, 14 runs (spin-polarised): from 14 s (13 atoms, 160 k-points, light settings) to 2.7 min (52 atoms, 144 k-points) on 16 vCPUs, summing to 8.4 min.", "r²SCAN relaxation, 4 runs (spin-polarised): from 29 s (13 atoms, 256 k-points, 6 steps) to 1.8 min (52 atoms, 64 k-points, 5 steps) on 16 vCPUs (AMD EPYC), summing to 4.0 min.", "r²SCAN single point with band energies (13 atoms, 576 k-points, bands at 233 k-points, spin-polarised): 62 s on 16 vCPUs (AMD EPYC).", "Together these used 3.7 vCPU-hours."]}}